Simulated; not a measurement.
{"formula": "CuV3(PO4)6", "space_group": "R3", "property": "a calculation that gave no result", "of": {"calculation": "a core-hole calculation", "settings": {"element": "V", "functional": "hse06"}}, "method": {"name": "a core-hole calculation in HSE06, for the crystal as relaxed in r²SCAN", "program": "dft"}, "notes": ["The remaining notes are on the crystal's structure and ground state.", "r²SCAN can choose the wrong magnetic order, or give one to a crystal that really has none."], "caution": "The crystal's structure or ground state is in some doubt; see the notes after the results.", "structure": {"cell": {"a": 8.246, "c": 21.459}, "sites": [["Cu", "3a", 0, 0, 0.0019], ["V", "3a", 0, 0, 0.2203], ["V", "3a", 0, 0, 0.4972], ["V", "3a", 0, 0, 0.7148], ["P", "9b", 0.0046, 0.2812, 0.1063], ["P", "9b", 0.0014, 0.7203, 0.6083], ["O", "9b", -0.0107, 0.8127, 0.5477], ["O", "9b", 0.0686, 0.2131, 0.7608], ["O", "9b", -0.0048, 0.8175, 0.2684], ["O", "9b", 0.0812, 0.2224, 0.0527], ["O", "9b", 0.1428, 0.4922, 0.116], ["O", "9b", 0.1924, 0.7333, 0.3296], ["O", "9b", 0.1556, 0.4758, 0.834], ["O", "9b", 0.1952, 0.7503, 0.6149]], "relaxed_in": "r²SCAN", "starting_structure": "a calculated one from the Materials Project"}, "ground_state": {"method": "r²SCAN", "program": "dft", "energy_above_hull_meV_per_atom": 41, "magnetic_order": "antiferromagnetic"}, "notes_on_the_results": {"notes": ["The supercell needed more memory than a run is given here.", "The remaining notes are on the crystal's structure and ground state.", "Without a U, the gap in r²SCAN of a compound with moments on an open d shell can be several times too narrow."]}, "run_times": {"this_calculation": ["HSE06 single point (68 atoms, 16 k-points, spin-polarised): 2.8 min on 16 vCPUs (AMD EPYC).", "PBEsol+U DFPT permittivity and Born charges with their ground state (68 atoms, 32 k-points, further k-points of its own for the field's response, spin-polarised): 4.5 min on 16 vCPUs (AMD EPYC).", "pydefect, image-charge correction: 2 s on 4 vCPUs (AMD EPYC).", "HSE06 ΔSCF core-level binding energy from a ground state and a core-hole run, out of memory (272 atoms, 4 k-points, spin-polarised): 2.7 min on 16 vCPUs (Intel Xeon).", "Together these used 2.7 vCPU-hours."]}}